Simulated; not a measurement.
{"formula": "NaMgAlH6", "space_group": "P4_2nm", "property": "spin–orbit splittings at the band edges", "method": {"name": "r²SCAN with spin–orbit coupling", "program": "dft", "known_error": "In our tests on 11 semiconductors with no atom heavier than tellurium, r²SCAN's split-off energies were typically 5% under the measured ones (in Carrier and Wei, arXiv:cond-mat/0403409), while its gaps are usually too narrow, and its spin splittings have had only one test against measurement (Sakano et al., arXiv:1205.3005)."}, "notes": ["The bands, and so the gap, were made self-consistent with spin–orbit coupling, with no atom moved.", "Coordinates of k are in the reciprocal axes of the conventional cell.", "The remaining notes are on the crystal's structure and ground state.", "The gap in r²SCAN is typically 20 to 30% too narrow, by our tests."], "structure": {"cell": {"a": 4.514, "c": 8.9}, "sites": [["Na", "2a", 0, 0, 0], ["Mg", "2a", 0, 0, 0.3329], ["Al", "2a", 0, 0, 0.6656], ["H", "4c", 0.1744, 0.1744, 0.5148], ["H", "4c", 0.1985, 0.1985, 0.803], ["H", "4c", 0.2281, 0.2281, 0.1806]], "relaxed_in": "r²SCAN", "starting_structure": "a calculated one from the Alexandria database"}, "values": {"r²SCAN_gap_without_the_coupling_eV": 3.41, "r²SCAN_gap_with_the_coupling_eV": 3.41, "valence_top_at": "near k = (0.12, 0.12, 0.5)", "conduction_bottom_at": "Γ", "valence_spin_splitting_meV": 0, "conduction_spin_splitting_meV": 0, "conduction_spin_splitting_coefficient_α_eV_Å": "under 0.05"}, "ground_state": {"method": "r²SCAN", "program": "dft", "energy_above_hull_meV_per_atom": 39, "magnetic_order": "none"}, "notes_on_the_results": {"notes": ["Without the coupling, neither edge is a threefold level that lies clear of the other bands, so no split-off energy is given.", "Spins at the valence edge: the band's two branches lie within 1 meV of each other. The edge is a valley away from the k-points at which time reversal makes them meet, so it has no linear coefficient.", "Spins at the conduction edge: the band's two branches lie within 1 meV of each other. Near Γ they have no splitting that is linear in k, or one with a coefficient under 0.05 eV Å."]}, "run_times": {"this_property": ["r²SCAN+SOC single point with band energies (18 atoms, 75 k-points, with a search for the band edges over many further k-points): 17 s on 16 vCPUs (Intel Xeon)."]}}